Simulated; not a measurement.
{"formula": "KBa2Ga2F11", "space_group": "I4/mmm", "property": "electric field gradients and quadrupole couplings", "method": {"name": "r²SCAN", "program": "dft", "known_error": "In our tests on 74 crystals, 83 quadrupole couplings of various elements lay typically 10% from the measured ones, and within 25% four times in five, though small ones can be far off."}, "notes": ["The gradients are for atoms at rest. Vzz is the tensor's principal value of largest size. A coupling is the size of eQVzz/h, for the isotope's tabulated quadrupole moment Q (Stone, IAEA, INDC(NDS)-0833, 2021). A site's number counts its element's sites in the structure's order.", "The remaining notes are on the crystal's structure and ground state.", "The gap of a halide in r²SCAN is typically 25 to 35% too narrow, by our tests."], "structure": {"cell": {"a": 5.84, "c": 15.295}, "sites": [["K", "2a", 0, 0, 0], ["Ba", "4d", 0, 0.5, 0.25], ["Ga", "4e", 0, 0, 0.3785], ["F", "2b", 0, 0, 0.5], ["F", "4e", 0, 0, 0.2525], ["F", "16m", 0.228, 0.228, 0.3708]], "relaxed_in": "r²SCAN", "starting_structure": "a calculated one, made by putting other elements into a structure from the Materials Project or the Crystallography Open Database and relaxing it with the learned potential PET-OMat"}, "values": {"sites": {"K": {"Vzz_1e21_V_per_m2": -0.9, "asymmetry": 0.0, "isotope": "39K", "quadrupole_coupling_size_MHz": 1.31, "highest_NQR_line_MHz": 0.656}, "Ba": {"Vzz_1e21_V_per_m2": -3.54, "asymmetry": 0.0, "isotope": "137Ba", "quadrupole_coupling_size_MHz": 20.2, "highest_NQR_line_MHz": 10.1}, "Ga": {"Vzz_1e21_V_per_m2": 2.4, "asymmetry": 0.0, "Vzz_axis": "along c (towards a neighbouring F)", "isotope": "69Ga", "quadrupole_coupling_size_MHz": 9.92, "highest_NQR_line_MHz": 4.96}, "F1": {"Vzz_1e21_V_per_m2": 15.2, "asymmetry": 0.0}, "F2": {"Vzz_1e21_V_per_m2": 5.06, "asymmetry": 0.0}, "F3": {"Vzz_1e21_V_per_m2": 7.55, "asymmetry": 0.06}}}, "ground_state": {"method": "r²SCAN", "program": "dft", "energy_above_hull_meV_per_atom": 11, "magnetic_order": "none"}, "notes_on_the_results": {"notes": ["By Löwdin's projections, Ga's p orbital along the axis of Vzz holds 0.37 electrons, and the two across it 0.38 each on average. These counts move charge from anions to cations, so they compare only between sites with like neighbours, and to about 0.03 electron. In our tests an imbalance of under 0.2 electron followed the gradient poorly."]}, "run_times": {"this_property": ["r²SCAN single point with electric field gradients (16 atoms, 147 k-points): 12 s on 4 vCPUs (Intel Xeon).", "r²SCAN single point (16 atoms, 147 k-points): 16 s on 4 vCPUs (Intel Xeon).", "Together these used 1.9 vCPU-minutes."]}}